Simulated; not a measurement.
{"formula": "Pd9PtAu2", "space_group": "P4/mmm", "property": "magnetic moments under pressure", "method": {"name": "r²SCAN, from cells of slightly less and more volume with the shape and atoms relaxed, at 0 K", "program": "dft", "known_error": "In our tests of r²SCAN on three strongly magnetic metals, the net moment's fall with pressure was within 12% of the measured one in two of them, but three times too small in YFe₂, and in 29 crystals whose d ln m/d ln V was 1 or more, another meta-GGA found no magnetic order in half, and typically differed by a factor of two in the rest."}, "notes": ["The values leave out spin–orbit coupling.", "The remaining notes are on the crystal's structure and ground state.", "The magnetic orders were compared without spin–orbit coupling, which is strong on Pt, and can change which is lowest."], "caution": "The crystal's structure or ground state is in some doubt; see the notes after the results.", "structure": {"cell": {"a": 3.948, "c": 11.845}, "sites": [["Pd", "1a", 0, 0, 0], ["Pd", "2e", 0, 0.5, 0.5], ["Pd", "2g", 0, 0, 0.3317], ["Pd", "4i", 0, 0.5, 0.1629], ["Pt", "1c", 0.5, 0.5, 0], ["Au", "2h", 0.5, 0.5, 0.3316]], "relaxed_in": "r²SCAN", "starting_structure": "a calculated one from the Alexandria database"}, "values": {"log_moment_slope_with_log_volume": 2.52, "hydrostatic_bulk_modulus_GPa": 183}, "ground_state": {"method": "r²SCAN", "program": "dft", "energy_above_hull_meV_per_atom": 6, "magnetic_order": "ferromagnetic"}, "notes_on_the_results": {"notes": ["With 2% less and more volume (steps of 0.02 in ln V), and the shape and atoms relaxed, in the same magnetic order, the pressure changes by +3.87 and −3.46 GPa, which is a bulk modulus of 183 GPa. Each 1% of volume changes a by 0.33% and c by 0.34%.", "The integral of the spin density's size, which is 0.27 μB per atom, changes by −5.40% when squeezed and by +4.68% when stretched, so d ln m/d ln V is 2.52. The net moment changes by −0.152 and +0.131 μB per formula unit.", "The remaining notes are on the crystal's structure and ground state.", "DFT often gives a metal weak moments that the real one lacks, so this one's may not be real."]}, "run_times": {"this_property": ["r²SCAN relaxation in a fixed cell, 7 runs (12 atoms, 486 k-points, spin-polarised): from 25 s (1 step) to 65 s (3 steps) on 16 vCPUs (Intel Xeon), summing to 4.9 min."]}}